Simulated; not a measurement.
{"formula": "TaI2Cl3", "space_group": "P-1", "property": "point defect", "of": {"defect": "Cl vacancy", "site": ["Cl", "2i", 0.2706, 0.0045, 0.2522]}, "method": {"name": "DD-RSH-CAM supercell at one k-point, with the atoms held where r²SCAN+rVV10 left them after a search in PBEsol, and corrected for its size", "program": "VASP 6.6.1, with our DFT code for the band gap and the permittivities, and pydefect 0.10.1 for the correction", "known_error": "Seven anion vacancies' levels were 0.2 eV from measured ones on average."}, "notes": ["The remaining notes are on the crystal's structure and ground state.", "With spin–orbit coupling a gap in r²SCAN+rVV10 is usually too narrow, so it needn't be nearer the real one than the gap without."], "caution": "Some of these results are doubtful; see the notes after them.", "values": {"host_band_gap_eV": 3.34, "stable_charges": [1, 0], "further_charges_may_be_stable": true, "transition_levels": [{"charges": "+1/0", "above_valence_band_eV": 1.89, "below_conduction_band_eV": 1.44}]}, "structure": {"cell": {"a": 6.223, "b": 6.971, "c": 10.429, "alpha": 109.41, "beta": 91.84, "gamma": 112.48}, "sites": [["Ta", "2i", 0.1092, 0.2384, 0.2195], ["I", "2i", 0.2911, 0.1741, 0.9622], ["I", "2i", 0.4962, 0.6072, 0.3456], ["Cl", "2i", 0.0983, 0.783, 0.6057], ["Cl", "2i", 0.0779, 0.5803, 0.8567], ["Cl", "2i", 0.2706, 0.0045, 0.2522]], "relaxed_in": "r²SCAN+rVV10", "starting_structure": "a calculated one from the Open Quantum Materials Database"}, "ground_state": {"method": "r²SCAN+rVV10", "program": "our DFT code", "energy_above_hull_meV_per_atom": 15, "magnetic_order": "none"}, "notes_on_the_results": {"notes": ["Charges from +1 to −1 were calculated, in a supercell of 48 atoms whose images lie 12.0 Å apart. There, at one mean-value k-point, away from Γ, VASP relaxed six defect structures with PBEsol, and then, with r²SCAN+rVV10, the best at each charge that the defect held. A relaxation stops, often at its first step in the second functional, once it is predicted to gain under 4 meV more in the first or 8 meV in the second, and that gain is counted. One that runs out of steps may have up to 50 meV left. The size correction (after Kumagai and Oba) uses a static permittivity of 4.9 to 8.1 by axis. Of three sites it is on the one that is lowest at a charge of +1, by 0.02 and 0.03 eV in PBEsol. Its other charges were started only there, and on another site its levels may differ.", "VASP then ran DD-RSH-CAM on two of the defect's structures and on the perfect cell, with the atoms held. Those are the states that were stable in r²SCAN or might become so, and the hybrid hasn't tested any other charge. The valence-band top is the perfect cell's highest level, moved by r²SCAN's step from its k-point to the true top, and the gap of 3.3 eV is DD-RSH-CAM's by our DFT code. These values leave out spin–orbit coupling, which narrows the ground state's gap by 0.23 eV. DD-RSH-CAM's share of exact exchange falls from 100% at short range to 23% at long range, which is the inverse of the crystal's electronic permittivity, and is half way between at 0.4 Å. Where a band edge is made of d levels whose shell isn't full, DD-RSH-CAM's gap can be far too wide: by 1 to 3 eV in the monoxides from MnO to NiO (Liu et al., 2020, J. Phys.: Condens. Matter 32, 015502). In our tests it is 0.7 eV too wide in TiO₂, whose shell is empty, and in LiCoO₂, whose cobalt has no moment, it is 6.5 eV where HSE06 gives 4.2.", "As the Fermi level rises through the gap, the defect's charge seems to go from +1 to 0. (+1/0) lies 1.89 eV above the valence-band top and 1.44 eV below the conduction-band bottom. No negative state was found to be stable in the gap.", "Counting from the valence-band top, the study from r²SCAN+rVV10's energies, in HSE06's gap of 2.4 eV, has (+1/0) at 1.64 eV. That puts (+1/0) 0.80 eV below HSE06's conduction-band bottom.", "At a charge of +1, its nearest Ta (at first 2.32 Å away) moves about 0.4 Å outwards. At a charge of 0, with one unpaired electron and 84% of the atoms' spin on one Ta, its nearest Ta (at first 2.32 Å away) moves about 0.35 Å outwards.", "The study in r²SCAN has these doubts, which the hybrid hasn't tested. A separate search, for the crystal's doping limits, found this defect lower, with a formation energy at the valence-band top of 3.27 eV at a charge of −1, though perhaps on another site. So a stable charge or a level may be missing or wrong here.", "The remaining notes are on the crystal's structure and ground state.", "The crystal's relaxation moved far from the starting structure.", "In our tests on crystals of molecules, so narrow a gap in r²SCAN+rVV10 was typically 25 to 40% narrower than HSE06's."]}, "run_times": {"this_property": ["Our DFT code, r²SCAN DFPT permittivity and Born charges with their ground state (12 atoms, 48 k-points, further k-points of its own for the field's response): 29 s on 16 vCPUs (Intel Xeon).", "Our DFT code, RPA@r²SCAN dielectric matrix at one q-point with its ground state (12 atoms, 4 k-points, 1,617 empty bands, 150 eV screening cutoff): 97 s on 16 vCPUs (Intel Xeon).", "Our DFT code, DD-RSH-CAM single point (12 atoms, 24 k-points): 2.6 min on 16 vCPUs (Intel Xeon).", "Our DFT code, DD-RSH-CAM's screened stand-in single point with band energies (12 atoms, 24 k-points, bands at 3 k-points): 2.1 min on 16 vCPUs (Intel Xeon).", "Our DFT code, r²SCAN single point (12 atoms, 24 k-points): 11 s on 4 vCPUs (Intel Xeon).", "Our DFT code, r²SCAN single point (12 atoms, 120 k-points): 15 s on 16 vCPUs (Intel Xeon).", "Our DFT code, r²SCAN single point with band energies, 2 runs (12 atoms, 24 k-points): 10 s (bands at 38 k-points) and 11 s (bands at 77 k-points) on 16 vCPUs (Intel Xeon).", "Our DFT code, r²SCAN single point with band energies, 2 runs (12 atoms): 17 s (24 k-points, bands at 15 k-points) and 36 s (60 k-points, bands at 4 k-points) on 4 vCPUs (Intel Xeon).", "Our DFT code, HSE06 single point with band energies (12 atoms, 24 k-points, bands at 3 k-points): 4.4 min on 16 vCPUs (Intel Xeon).", "Our DFT code, r²SCAN DFPT Γ-point phonons, permittivity and Born charges with their ground state (12 atoms, 48 k-points, further k-points of its own for the field's response): 78 s on 16 vCPUs (Intel Xeon).", "pydefect, finite-size charge corrections, 6 runs: 2 s each on 4 vCPUs, summing to 12 s.", "Its runs, timed or not, include those on the perfect crystal, and the semilocal search for the defect's structures."]}}